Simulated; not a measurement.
{"formula": "Ba3MgNb2O9", "space_group": "P-3m1", "property": "point defect", "of": {"defect": "Nb vacancy"}, "method": {"name": "r²SCAN supercell at one k-point, searched from several starting structures in PBEsol, relaxed in VASP, given its energies by single points in our DFT code, corrected for its size, and set against HSE06's band edges", "program": "VASP 6.6.1 for the supercells' structures, with our DFT code for their energies, our DFT code for the band edges and the permittivity, and pydefect 0.10.1 for the correction", "known_error": "This sort of defect wasn't checked systematically, but donors' levels deeper than 0.1 eV were 0.4 eV from measured ones on average, and anion vacancies' 0.6 eV; formation energies were 0.5 eV off for Schottky and Frenkel pairs, nearly all in halides, and a like calculation of neutral oxygen vacancies was 0.8 eV off. All those tests but the oxygen vacancies' had VASP's energies for the supercells, and not our DFT code's. The cells weren't relaxed again in our DFT code, which would usually change the energies only slightly."}, "notes": ["Charges from +3 to −5 were calculated, in a supercell of 90 atoms whose images lie 10.0 Å apart. There, at one mean-value k-point, away from Γ, VASP relaxed 67 defect structures with PBEsol, and then, with r²SCAN, the best at each charge that the defect held. A relaxation stops, often at its first step in the second functional, once it is predicted to gain under 4 meV more in the first or 8 meV in the second, and that gain is counted. One that runs out of steps may have up to 50 meV left. The size correction (after Kumagai and Oba) uses a static permittivity of 27 to 45 by axis.", "The remaining notes are on the crystal's structure and ground state.", "In a wide-gap oxide of Ti, V, Nb, Ta, Mo or W, the gap in r²SCAN is typically 0 to 15% below the measured edge of absorption, by our tests."], "caution": "Some of these results are doubtful; see the notes after them.", "values": {"host_band_gap_eV": 4.27, "stable_charges": null, "transition_levels": [{"charges": "+3/+1", "above_valence_band_eV": null, "below_conduction_band_eV": null}, {"charges": "+1/0", "above_valence_band_eV": null, "below_conduction_band_eV": null}, {"charges": "0/-1", "above_valence_band_eV": 1.65, "below_conduction_band_eV": 2.63}, {"charges": "-1/-5", "above_valence_band_eV": 2.28, "below_conduction_band_eV": 1.99}], "formation_energy_with_fermi_level_at_valence_band_top_eV": {"+3": 0.99, "+2": 2.32, "+1": null, "0": 4.35, "-1": 6.0, "-2": 8.5, "-3": 11.03, "-5": null}, "formation_energy_with_fermi_level_in_mid_gap_eV": null, "growth_for_these_energies": {"favours_the_defect": "most", "chemical_potentials_from_elements_at_0_K_eV": {"Nb": -10.11}, "in_equilibrium_with": ["O₂ gas at 1000 K and 1 bar", "solid MgO from the Materials Project", "solid BaO from the Materials Project"]}, "opposite_growth": {"chemical_potentials_from_elements_at_0_K_eV": {"Nb": 0.0}, "in_equilibrium_with": ["elemental Nb"], "adds_to_formation_energy_eV": 10.11}, "unpaired_electrons": {"+3": 2, "+1": 0, "0": 1, "-1": 0, "-5": null}}, "structure": {"cell": {"a": 5.785, "c": 7.1}, "sites": [["Ba", "1a", 0, 0, 0], ["Ba", "2d", "1/3", "2/3", 0.3331], ["Mg", "1b", 0, 0, 0.5], ["Nb", "2d", "1/3", "2/3", 0.8212], ["O", "3e", 0.5, 0, 0], ["O", "6i", 0.1718, 0.8282, 0.6745]], "relaxed_in": "r²SCAN", "starting_structure": "a measured one from the Crystallography Open Database"}, "ground_state": {"method": "r²SCAN", "program": "our DFT code", "energy_above_hull_meV_per_atom": 0, "magnetic_order": "none"}, "notes_on_the_results": {"notes": ["Aligned by the mean electrostatic potential, HSE06's valence-band top lies 0.74 eV below r²SCAN's, and its conduction-band bottom 0.30 eV above r²SCAN's, whose gap is 3.24 eV with the supercell's settings. Unless it is said below, a deep level stays put while those edges move, so its depth changes by that edge's shift.", "The formation energies and levels are from single points in our DFT code with r²SCAN, at the same k-point, on the structures that VASP relaxed: the perfect cell's and the defect's at charges of +3, +2, +1, 0, −1, −2, −3, −4 and −5, and also as the trapped hole distorts it. The elements' energies are our DFT code's too, as the chemical potentials are. The structures, the spins, the orbitals that decide which states count and the relaxation that follows a capture are VASP's. So are r²SCAN's own gap and band edges above.", "At a charge of −5, its 6 nearest O (at first 1.92 to 2.10 Å away) move about 0.25 Å outwards. At a charge of −1, one O atom nearby moves 1.7 Å, into the empty site, and then has 2 O at 1.49 Å. At a charge of 0, with one unpaired electron and 90% of the atoms' spin on three O, one O atom nearby moves 1.7 Å, into the empty site, and then has 2 O at 1.37 Å. At a charge of +3, with two unpaired electrons and 76% of the atoms' spin on three O, one O atom nearby moves 1.6 Å, and then has 1 O at 1.30 Å, while one other O atom moves 1.5 Å, and 5 atoms have between them formed 3 O–O bonds of 1.30 to 1.41 Å.", "At a charge of +1 it or the atoms near it can rearrange, but the best such structure that was found misses being stable by 0.27 eV where it comes nearest: one O atom nearby moves 1.8 Å, into the empty site, and then has 2 O at 1.41 to 1.51 Å, while one other O atom moves 1.4 Å, and 4 atoms have between them formed 3 O–O bonds of 1.41 to 1.51 Å.", "At a charge of −3 or above, the vacancy's holes can bond the anions around it in many ways. So further starting structures brought those anions together, or moved one towards the empty site. The most promising new structures, if any, were also relaxed in r²SCAN, and count where it finds them clearly lower. A still lower one isn't ruled out. At a charge of −5 the correction for the cell's size is 1.8 eV. It takes the charge as a point, and hasn't been tested here at so high a charge, so what rests on that state is less sure than usual.", "The closed shell at a charge of +1 came out unstable beside a stable open one, from whose structure it wasn't started. So a lower form or spin of it may have been missed, and its energy and levels aren't settled.", "These numbers aren't settled, and are only for information. The charges that came out stable are +3, 0, −1 and −5. With the Fermi level at the valence-band top, the formation energy came out at 3.50 eV at a charge of +1. Counted from the valence-band top, the runs put the level (+3/0) at 1.12 eV.", "O₂ is taken as no richer than at 1000 K and 1 bar, and all else is at 0 K. With the Fermi level near enough to the conduction-band bottom its energy is below zero, so it would form until it had pushed the Fermi level back.", "The size correction reaches 1.8 eV, so the energy at a charge of −5 is less sure. Each charge's spin was chosen at a k-point that splits degenerate levels, and in PBEsol unless another came close there, so a higher one may be the true one. Only the nearest neighbours are listed, so longer bonds may be left out. In such a compound of Nb, HSE06's gap may be too wide as well as too narrow, and the levels' depths err with it. The edges' error also passes into the formation energies of charged states, and of those with a shallow or localised carrier.", "Separate calculations, on this crystal or similar ones, suggest that, at a charge of −4 or −5, the vacancy may have a lower structure than this search found, in which an atom of another element has left its own site for the empty one. So the values that this is estimated to change most aren't given, and others may be off by some tenths of an eV. The other values and notes are for the structures that were found, which may persist behind a barrier that wasn't calculated."]}, "run_times": {"this_property": ["Our DFT code, r²SCAN single point, 12 runs: from 8 s (15 atoms, 4×4×4 k-mesh) to 4.8 min (89 atoms, 1 k-point, spin-polarised, charged cell) on 4 vCPUs, summing to 30 min.", "Our DFT code, HSE06 single point with band energies (15 atoms, 36 k-points, bands at 2 k-points): 39 s on 16 vCPUs (AMD EPYC).", "Our DFT code, r²SCAN single point with band energies, 2 runs (15 atoms, 100 k-points): 9 s (bands at 4 k-points) and 14 s (bands at 16 k-points) on 4 vCPUs.", "Our DFT code, r²SCAN DFPT Γ-point phonons, permittivity and Born charges with their ground state (15 atoms, 4×4×4 k-mesh, further k-points of its own for the field's response): 44 s on 16 vCPUs (Intel Xeon).", "pydefect, finite-size charge corrections, 81 runs: 2 to 5 s each on 4 vCPUs, summing to 3.2 min.", "Its runs, timed or not, include those on the perfect crystal, and any on an element, but not those behind its hull of competing phases."]}}